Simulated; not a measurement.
{"series": "BHN(C(CH3)(NCH3))(CH3)* → BN(C(CH3)(NCH3))(CH3)* + H*, on the clean faces of conductors", "what_changes": "the face", "about": "These values are gathered from the members' own records, and the series may have further members that aren't given here. A pair of members is compared in the methods that have both. The methods disagree on it if two put it in opposite orders, each by more than any stated margin, and it's otherwise too close to tell if one is within that margin. Signs are counted likewise. A percentage is null where the mean size is within the margin. Agreement between methods doesn't show that they're right.", "quantities": [{"quantity": "the reaction's energy, in eV", "methods_and_checks": ["Plane-wave PAW DFT. rev-vdW-DF2 made the structures and vibrations, from starts that learned potentials proposed, and r²SCAN+rVV10, optB88-vdW and RPBE are single points on those structures. optB88-vdW is close kin to rev-vdW-DF2, so their agreement shows little, and RPBE has no dispersion, so it binds large fragments too weakly. A star marks what is adsorbed. Each fragment is alone in its cell on a clean face, where a film that grows is crowded and rough. Energies are electronic, with no zero-point energy unless they say so. Against 9 binding energies of H, O and small molecules on Ru, Rh and Ir, derived from measurements, the mean absolute error was 0.33 eV (29% of the mean size) in rev-vdW-DF2, 0.49 (43%) in r²SCAN+rVV10, 0.33 (29%) in optB88-vdW and 0.29 (25%) in RPBE. In rev-vdW-DF2, all of them were too strong. RPBE's error is mostly that of NH₃ and two alkanes, which it binds too weakly or not at all. In rev-vdW-DF2, 7 differences between them of over 0.2 eV (0.61 on average) were 25% off, and 100% had the right sign. So rev-vdW-DF2 missed our pass mark (0.2 eV and 25%, with differences under 50% off and 85% right in sign). Trends between faces are barely tested. No measured case had a halogen, a precursor or a large ligand, or was on Mo or a compound."], "members": [{"member": "Co(0001)", "rev-vdW-DF2": -0.27, "r²SCAN+rVV10": -0.55, "optB88-vdW": -0.35, "RPBE": -1.01}, {"member": "Cu(111)", "rev-vdW-DF2": -0.01, "r²SCAN+rVV10": -0.05, "optB88-vdW": 0.02, "RPBE": -0.08}, {"member": "Ir(111)", "rev-vdW-DF2": -0.63, "r²SCAN+rVV10": -0.61, "optB88-vdW": -0.72, "RPBE": -1.15}, {"member": "Ni(111)", "rev-vdW-DF2": -0.39, "r²SCAN+rVV10": -0.31, "optB88-vdW": -0.38, "RPBE": -0.39}, {"member": "Rh(111)", "rev-vdW-DF2": -0.42, "r²SCAN+rVV10": -0.42, "optB88-vdW": -0.49, "RPBE": -0.97}, {"member": "Ru(0001)", "rev-vdW-DF2": -0.01, "r²SCAN+rVV10": -0.06, "optB88-vdW": -0.07, "RPBE": -0.5}, {"member": "Ru(10-11)", "rev-vdW-DF2": -0.48, "r²SCAN+rVV10": -0.51, "optB88-vdW": -0.55, "RPBE": -0.98}, {"member": "Ru(10-15)", "rev-vdW-DF2": -0.5, "r²SCAN+rVV10": -0.51, "optB88-vdW": -0.53, "RPBE": -0.54}], "agreement": {"margin": 0.05, "all methods but RPBE": {"on_each_member's_sign": {"agree": 6, "disagree": 0, "too_close_to_tell": 2}, "on_each_pair's_order": {"agree": 20, "disagree": 2, "too_close_to_tell": 6}}, "all methods": {"on_each_member's_sign": {"agree": 6, "disagree": 0, "too_close_to_tell": 2}, "on_each_pair's_order": {"agree": 17, "disagree": 5, "too_close_to_tell": 6}}, "r²SCAN+rVV10 against rev-vdW-DF2": {"on_each_member's_sign": {"agree": 6, "disagree": 0, "too_close_to_tell": 2}, "on_each_pair's_order": {"agree": 21, "disagree": 2, "too_close_to_tell": 5}, "mean_difference": -0.0388, "mean_absolute_difference_as_percent_of_the_mean_size": 18.8, "mean_absolute_difference_in_changes_between_members_as_percent_of_their_mean_size": 40.4}, "optB88-vdW against rev-vdW-DF2": {"on_each_member's_sign": {"agree": 6, "disagree": 0, "too_close_to_tell": 2}, "on_each_pair's_order": {"agree": 23, "disagree": 0, "too_close_to_tell": 5}, "mean_difference": -0.045, "mean_absolute_difference_as_percent_of_the_mean_size": 16.2, "mean_absolute_difference_in_changes_between_members_as_percent_of_their_mean_size": 19.1}, "RPBE against rev-vdW-DF2": {"on_each_member's_sign": {"agree": 6, "disagree": 0, "too_close_to_tell": 2}, "on_each_pair's_order": {"agree": 17, "disagree": 4, "too_close_to_tell": 7}, "mean_difference": -0.364, "mean_absolute_difference_as_percent_of_the_mean_size": 107.4, "mean_absolute_difference_in_changes_between_members_as_percent_of_their_mean_size": 122.0}}}, {"quantity": "the barrier, as the rise from the reactants to the highest of them, the top and the products, in eV", "methods_and_checks": ["Plane-wave PAW DFT. rev-vdW-DF2 made the structures and vibrations, from starts that learned potentials proposed, and r²SCAN+rVV10, optB88-vdW and RPBE are single points on those structures. optB88-vdW is close kin to rev-vdW-DF2, so their agreement shows little, and RPBE has no dispersion, so it binds large fragments too weakly. A star marks what is adsorbed. Each fragment is alone in its cell on a clean face, where a film that grows is crowded and rough. Energies are electronic, with no zero-point energy unless they say so. Against 15 barriers of small molecules on Ru, Rh, Ir and NiAl, derived from measurements (three are those of functionals that match molecular beams, one of them RPBE), the mean absolute error was 0.41 eV (46% of the mean size) in rev-vdW-DF2, 0.50 (55%) in r²SCAN+rVV10, 0.35 (39%) in optB88-vdW and 0.16 (18%) in RPBE. On average rev-vdW-DF2 put the 7 from the gas 0.56 eV (77%) too low, the 5 splittings on the surface 0.29 eV (31%) too low and the 3 recombinations 0.28 eV (22%) too high. In rev-vdW-DF2, 29 differences between them of over 0.2 eV (0.87 on average) were 58% off, and 86% had the right sign. So rev-vdW-DF2 missed our pass mark (0.2 eV and 25%, with differences under 50% off and 85% right in sign). RPBE met it. Trends between faces are barely tested. No measured case had a halogen, a precursor or a large ligand, or was on Mo or a silicide."], "members": [{"member": "Co(0001)", "rev-vdW-DF2": 0.06, "r²SCAN+rVV10": 0.0, "optB88-vdW": 0.0, "RPBE": 0.0}, {"member": "Cu(111)", "rev-vdW-DF2": 0.34, "r²SCAN+rVV10": 0.32, "optB88-vdW": 0.39, "RPBE": 0.28}, {"member": "Ir(111)", "rev-vdW-DF2": 0.0, "r²SCAN+rVV10": 0.0, "optB88-vdW": 0.0, "RPBE": 0.0}, {"member": "Ni(111)", "rev-vdW-DF2": 0.08, "r²SCAN+rVV10": 0.13, "optB88-vdW": 0.1, "RPBE": 0.07}, {"member": "Rh(111)", "rev-vdW-DF2": 0.12, "r²SCAN+rVV10": 0.12, "optB88-vdW": 0.11, "RPBE": 0.08}, {"member": "Ru(0001)", "rev-vdW-DF2": 0.24, "r²SCAN+rVV10": 0.22, "optB88-vdW": 0.24, "RPBE": 0.23}, {"member": "Ru(10-11)", "rev-vdW-DF2": 0.08, "r²SCAN+rVV10": 0.06, "optB88-vdW": 0.11, "RPBE": 0.07}, {"member": "Ru(10-15)", "rev-vdW-DF2": 0.01, "r²SCAN+rVV10": 0.02, "optB88-vdW": 0.03, "RPBE": 0.33}], "agreement": {"margin": 0.05, "all methods but RPBE": {"on_each_member's_sign": {"agree": 5, "disagree": 0, "too_close_to_tell": 3}, "on_each_pair's_order": {"agree": 19, "disagree": 0, "too_close_to_tell": 9}}, "all methods": {"on_each_member's_sign": {"agree": 5, "disagree": 0, "too_close_to_tell": 3}, "on_each_pair's_order": {"agree": 14, "disagree": 4, "too_close_to_tell": 10}}, "r²SCAN+rVV10 against rev-vdW-DF2": {"on_each_member's_sign": {"agree": 5, "disagree": 0, "too_close_to_tell": 3}, "on_each_pair's_order": {"agree": 19, "disagree": 0, "too_close_to_tell": 9}, "mean_difference": -0.0075, "mean_absolute_difference_as_percent_of_the_mean_size": 19.4, "mean_absolute_difference_in_changes_between_members_as_percent_of_their_mean_size": 27.0}, "optB88-vdW against rev-vdW-DF2": {"on_each_member's_sign": {"agree": 5, "disagree": 0, "too_close_to_tell": 3}, "on_each_pair's_order": {"agree": 20, "disagree": 0, "too_close_to_tell": 8}, "mean_difference": 0.00625, "mean_absolute_difference_as_percent_of_the_mean_size": 20.4, "mean_absolute_difference_in_changes_between_members_as_percent_of_their_mean_size": 28.3}, "RPBE against rev-vdW-DF2": {"on_each_member's_sign": {"agree": 5, "disagree": 0, "too_close_to_tell": 3}, "on_each_pair's_order": {"agree": 14, "disagree": 4, "too_close_to_tell": 10}, "mean_difference": 0.0163, "mean_absolute_difference_as_percent_of_the_mean_size": 54.8, "mean_absolute_difference_in_changes_between_members_as_percent_of_their_mean_size": 82.2}}}]}